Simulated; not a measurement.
{"material": "Mo₀.₅W₀.₅Te₂ on PtTe₂", "family": "stacked monolayers of transition-metal dichalcogenides", "design": {"first": "PtTe2", "second": "Mo0.5W0.5Te2"}, "what": "The band offsets of one monolayer on another. The barrier for an electron is the second sheet's conduction edge less the first's, and for a hole the first's valence edge less the second's. Where a sheet's two faces are of different elements, the one named last faces the other sheet. A polar sheet's free structure may be given either way up. No sheet's stability was tested. Structures are Cartesian, in Å.", "method": "Each free sheet is relaxed in r²SCAN+rVV10 within its structure type, after a rough relaxation in PBEsol. Its band edges against the vacuum are HSE06's, with r²SCAN's shift by spin–orbit coupling. A slightly strained common cell, relaxed in r²SCAN+rVV10, adds the dipole that joining makes. It stands for a twisted or incommensurate stack, on which the spacing and binding depend. The sheets' mixing of states and screening of each other are left out, as are excitons, and an alloy is one ordered cell. All is in VASP, without spin polarisation.", "check_against_measurements": {"summary": "Five measured barriers for electrons, all between dichalcogenides of Mo, W or Pt, were missed by 0.07 eV on average, and the difference between two that share a sheet by 0.13 eV, against 0.29 for predicting no change. Three are differences of excitons' energies that neglect their binding, so are probably too small (Baranowski 2017, Catanzaro 2023, Zhao 2024), one is converted from a valence offset (Li 2021, with Goryca 2019's gaps), and the only one from tunnelling spectra was missed by 0.26 eV (Zhang 2025). No polar sheet, no sheet of Zr, Hf or Pd, and no gap or binding energy was checked.", "properties": {"barrier for electrons": {"bar": "missed, with only five measured junctions and four independent changes, where it asks for six of each (their error in a change was 0.13 eV, against 0.29 for predicting none)", "least_change_taken_as_resolved": "0.3 eV"}}, "failed": {"barrier for holes": "an error in a change of 1.12 eV, against a bar of 0.35 and 1.07 for predicting no change, mostly through three doubtful measurements among nine"}}, "warnings": ["The telluride alloy is in its prismatic form. Grown crystals with over about 8% of W are distorted semimetals instead (Rhodes et al., arXiv:1610.02480)."], "caution": "Some of these results are doubtful; see the notes after them.", "first": {"name": "PtTe2", "formula": "PtTe2", "structure_type": "octahedra, like CdI₂", "edges_against_the_facing_vacuum_eV": {"r2SCAN": {"valence": -4.886, "conduction": -4.085}, "HSE06": {"valence": -4.987, "conduction": -3.945}, "HSE06_with_spin_orbit_shift": {"valence": -4.587, "conduction": -3.94}}, "edges_in_this_cell's_zone": ["Γ", "0.79 Å⁻¹ from Γ"], "gap_eV": 0.646, "least_direct_gap_eV": 1.376, "vacuum_rise_from_far_to_facing_side_eV": 0.0, "before_relaxing": {"symbols": ["Te", "Pt", "Te"], "cell": [[3.9182, 0.0, 0.0], [-1.9591, 3.393261, 0.0], [0.0, 0.0, 17.092035]], "positions": [[0.0, 2.262174, 7.0], [0.0, 0.0, 8.546017], [1.9591, 1.131087, 10.092035]]}, "relaxed": {"symbols": ["Te", "Pt", "Te"], "cell": [[3.96068, 0.0, 0.0], [-1.98034, 3.43005, 0.0], [0.0, 0.0, 16.809308]], "positions": [[-0.0, 2.2867, 7.0], [-0.0, 0.0, 8.404654], [1.98034, 1.14335, 9.809308]]}}, "second": {"name": "Mo0.5W0.5Te2", "formula": "MoWTe4", "structure_type": "trigonal prisms, with the metals ordered in a 2×2 cell", "edges_against_the_facing_vacuum_eV": {"r2SCAN": {"valence": -4.936, "conduction": -3.776}, "HSE06": {"valence": -5.115, "conduction": -3.632}, "HSE06_with_spin_orbit_shift": {"valence": -4.917, "conduction": -3.631}}, "edges_in_this_cell's_zone": ["K", "K"], "gap_eV": 1.286, "least_direct_gap_eV": 1.286, "vacuum_rise_from_far_to_facing_side_eV": 0.0, "before_relaxing": {"symbols": ["Te", "Mo", "Te", "Te", "Mo", "Te", "Te", "W", "Te", "Te", "W", "Te"], "cell": [[7.1788, 0.0, 0.0], [-3.5894, 6.217023, 0.0], [0.0, 0.0, 17.58497]], "positions": [[0.0, 2.072341, 7.0], [0.0, 0.0, 8.792485], [0.0, 2.072341, 10.58497], [-1.7947, 5.180853, 7.0], [-1.7947, 3.108512, 8.792485], [-1.7947, 5.180853, 10.58497], [3.5894, 2.072341, 7.0], [3.5894, 0.0, 8.792485], [3.5894, 2.072341, 10.58497], [1.7947, 5.180853, 7.0], [1.7947, 3.108512, 8.792485], [1.7947, 5.180853, 10.58497]]}, "relaxed": {"symbols": ["Te", "Mo", "Te", "Te", "Mo", "Te", "Te", "W", "Te", "Te", "W", "Te"], "cell": [[7.086138, -5.8e-05, 0.0], [-3.543119, 6.136863, 0.0], [0.0, 0.0, 17.595592]], "positions": [[-0.000896, 2.045103, 7.0], [0.002971, 0.001715, 8.797796], [-0.000896, 2.045103, 10.595592], [-1.772456, 5.113535, 7.0], [-1.768588, 3.070147, 8.797796], [-1.772456, 5.113535, 10.595592], [3.544124, 2.046201, 7.002349], [-0.003405, 6.134897, 8.797796], [3.544124, 2.046201, 10.593243], [1.772564, 5.114632, 7.002349], [1.768154, 3.066465, 8.797796], [1.772564, 5.114632, 10.593243]]}}, "alignment": "type I, with both carriers lowest in PtTe₂", "barriers_from_first_into_second_eV": {"electron": 0.207, "hole": 0.433}, "stack": {"principal_strains": [[-0.0038, -0.0038], [0.0038, 0.0038]], "spacing_A": 3.829, "rigid_binding_meV_per_A2": 15.67, "rise_of_second_sheet_by_the_dipole_eV": -0.103, "before_relaxing": {"symbols": ["Te", "Pt", "Te", "Te", "Pt", "Te", "Te", "Pt", "Te", "Te", "Pt", "Te", "Te", "Pt", "Te", "Te", "Pt", "Te", "Te", "Pt", "Te", "Te", "Pt", "Te", "Te", "Pt", "Te", "Te", "Pt", "Te", "Te", "Pt", "Te", "Te", "Pt", "Te", "Te", "Pt", "Te", "Te", "Mo", "Te", "Te", "Mo", "Te", "Te", "W", "Te", "Te", "W", "Te", "Te", "Mo", "Te", "Te", "Mo", "Te", "Te", "W", "Te", "Te", "W", "Te", "Te", "Mo", "Te", "Te", "Mo", "Te", "Te", "W", "Te", "Te", "W", "Te", "Te", "Mo", "Te", "Te", "Mo", "Te", "Te", "W", "Te", "Te", "W", "Te"], "cell": [[14.226559, 0.0, 0.0], [-7.113281, 12.320446, 0.0], [0.0, 0.0, 23.9869]], "positions": [[-1.641527, 9.793175, 7.0], [-3.283053, 11.372719, 8.404654], [-3.830229, 9.161357, 9.809308], [2.1887, 8.845448, 7.0], [0.547174, 10.424993, 8.404654], [-1e-06, 8.213631, 9.809308], [6.018928, 7.897722, 7.0], [4.377402, 9.477266, 8.404654], [3.830227, 7.265904, 9.809308], [9.849156, 6.949995, 7.0], [8.207629, 8.52954, 8.404654], [7.660454, 6.318177, 9.809308], [-0.547176, 6.002269, 7.0], [-2.188702, 7.581813, 8.404654], [-2.735877, 5.370451, 9.809308], [3.283052, 5.054542, 7.0], [1.641525, 6.634086, 8.404654], [1.09435, 4.422724, 9.809308], [7.113279, 4.106815, 7.0], [5.471753, 5.68636, 8.404654], [4.924578, 3.474998, 9.809308], [10.943507, 3.159089, 7.0], [9.30198, 4.738633, 8.404654], [8.754805, 2.527271, 9.809308], [0.547175, 2.211362, 7.0], [-1.094351, 3.790906, 8.404654], [12.585033, 1.579544, 9.809308], [4.377403, 1.263635, 7.0], [2.735876, 2.84318, 8.404654], [2.188701, 0.631818, 9.809308], [8.20763, 0.315909, 7.0], [6.566104, 1.895453, 8.404654], [-1.094352, 12.004537, 9.809308], [4.924577, 11.688628, 7.0], [10.396332, 0.947727, 8.404654], [2.735875, 11.05681, 9.809308], [-5.471755, 10.740902, 7.0], [0.0, 0.0, 8.404654], [6.566103, 10.109084, 9.809308], [-1.468321, 5.304539, 16.9869], [10.979918, 6.326779, 15.189104], [-1.468321, 5.304539, 13.391308], [2.088319, 5.304539, 16.9869], [0.309999, 6.326779, 15.189104], [2.088319, 5.304539, 13.391308], [10.979919, 2.222166, 16.984551], [2.08832, 3.254, 15.189104], [10.979919, 2.222166, 13.393657], [0.31, 2.222166, 16.984551], [-1.46832, 3.254001, 15.189104], [0.31, 2.222166, 13.393657], [5.644959, 5.304539, 16.9869], [3.866639, 6.326779, 15.189104], [5.644959, 5.304539, 13.391308], [9.201599, 5.304539, 16.9869], [7.423279, 6.326779, 15.189104], [9.201599, 5.304539, 13.391308], [3.866639, 2.222166, 16.984551], [9.201599, 3.254, 15.189104], [3.866639, 2.222166, 13.393657], [7.423279, 2.222166, 16.984551], [5.644959, 3.254001, 15.189104], [7.423279, 2.222166, 13.393657], [-5.024962, 11.464762, 16.9869], [7.423278, 12.487002, 15.189104], [-5.024962, 11.464762, 13.391308], [-1.468321, 11.464762, 16.9869], [-3.246641, 12.487002, 15.189104], [-1.468321, 11.464762, 13.391308], [7.423279, 8.382388, 16.984551], [-1.468321, 9.414223, 15.189104], [7.423279, 8.382388, 13.393657], [-3.246641, 8.382389, 16.984551], [-5.024961, 9.414224, 15.189104], [-3.246641, 8.382389, 13.393657], [2.088318, 11.464762, 16.9869], [0.309998, 12.487002, 15.189104], [2.088318, 11.464762, 13.391308], [5.644958, 11.464762, 16.9869], [3.866638, 12.487002, 15.189104], [5.644958, 11.464762, 13.391308], [0.309999, 8.382388, 16.984551], [5.644959, 9.414223, 15.189104], [0.309999, 8.382388, 13.393657], [3.866639, 8.382389, 16.984551], [2.088319, 9.414224, 15.189104], [3.866639, 8.382389, 13.393657]]}, "relaxed": {"symbols": ["Te", "Pt", "Te", "Te", "Pt", "Te", "Te", "Pt", "Te", "Te", "Pt", "Te", "Te", "Pt", "Te", "Te", "Pt", "Te", "Te", "Pt", "Te", "Te", "Pt", "Te", "Te", "Pt", "Te", "Te", "Pt", "Te", "Te", "Pt", "Te", "Te", "Pt", "Te", "Te", "Pt", "Te", "Te", "Mo", "Te", "Te", "Mo", "Te", "Te", "W", "Te", "Te", "W", "Te", "Te", "Mo", "Te", "Te", "Mo", "Te", "Te", "W", "Te", "Te", "W", "Te", "Te", "Mo", "Te", "Te", "Mo", "Te", "Te", "W", "Te", "Te", "W", "Te", "Te", "Mo", "Te", "Te", "Mo", "Te", "Te", "W", "Te", "Te", "W", "Te"], "cell": [[14.226559, 0.0, 0.0], [-7.113281, 12.320446, 0.0], [0.0, 0.0, 24.240382]], "positions": [[-1.641794, 9.792847, 7.002206], [-3.284073, 11.372049, 8.412995], [-3.833847, 9.164345, 9.823089], [2.188916, 8.845048, 7.001997], [0.546941, 10.425799, 8.412539], [-0.002934, 8.212102, 9.817489], [6.019535, 7.896688, 7.00044], [4.376739, 9.477664, 8.412919], [3.831549, 7.260828, 9.824854], [9.847869, 6.949706, 7.000785], [8.205939, 8.529492, 8.413573], [7.65924, 6.317676, 9.829157], [-0.547703, 6.002455, 7.002196], [-2.189691, 7.581021, 8.413188], [-2.741449, 5.370625, 9.82587], [3.2837, 5.054655, 7.00132], [1.642793, 6.632878, 8.413737], [1.091896, 4.421013, 9.825702], [7.113211, 4.107492, 7.0], [5.471248, 5.685787, 8.414002], [4.927238, 3.47729, 9.827919], [10.942404, 3.159169, 7.001569], [9.302544, 4.739774, 8.414338], [8.756925, 2.529476, 9.826505], [0.54737, 2.211661, 7.0029], [-1.093107, 3.791034, 8.414563], [12.585306, 1.578864, 9.827227], [4.378097, 1.264726, 7.001823], [2.736439, 2.841972, 8.414718], [2.18986, 0.634789, 9.826372], [8.207973, 0.316597, 7.002018], [6.566928, 1.895387, 8.413624], [-1.091506, 12.009279, 9.820138], [4.924742, 11.687933, 7.002524], [10.397216, 0.949495, 8.413862], [2.74025, 11.053545, 9.820848], [-5.471484, 10.740193, 7.00222], [-0.00054, 0.000315, 8.417284], [6.567152, 10.106119, 9.827347], [-1.468242, 5.304409, 17.239773], [-3.245496, 6.324153, 15.447257], [-1.464913, 5.304537, 13.652789], [2.0886, 5.304616, 17.239677], [0.31131, 6.325811, 15.448983], [2.091691, 5.308035, 13.652021], [10.979848, 2.222312, 17.236684], [2.087977, 3.255162, 15.444833], [10.977316, 2.222802, 13.652067], [0.309995, 2.222215, 17.236623], [-1.468141, 3.253866, 15.444977], [0.310817, 2.222549, 13.651346], [5.645112, 5.304776, 17.239277], [3.86743, 6.327728, 15.446661], [5.645367, 5.305972, 13.645933], [9.20153, 5.304548, 17.239324], [7.423836, 6.326012, 15.445039], [9.201796, 5.302876, 13.646588], [3.866458, 2.222392, 17.236733], [9.200609, 3.253939, 15.445094], [3.865942, 2.221464, 13.652384], [7.423066, 2.222497, 17.236806], [5.643395, 3.255168, 15.445261], [7.41894, 2.221755, 13.653305], [-5.025101, 11.464843, 17.23959], [0.310128, 0.166025, 15.445226], [-5.024502, 11.460852, 13.650947], [-1.468522, 11.465023, 17.240382], [3.865193, 0.165553, 15.447801], [-1.470581, 11.461251, 13.660005], [7.423341, 8.382356, 17.236596], [-1.468419, 9.413837, 15.450167], [7.424665, 8.381106, 13.65018], [-3.246857, 8.382166, 17.23732], [-5.024373, 9.413805, 15.445996], [-3.243557, 8.377644, 13.65856], [2.088453, 11.465204, 17.240268], [7.42142, 0.166093, 15.449598], [2.083895, 11.46708, 13.658839], [5.645146, 11.465021, 17.239526], [10.979679, 0.166636, 15.446918], [5.643549, 11.465751, 13.64999], [0.310081, 8.382321, 17.237962], [5.645998, 9.416325, 15.44582], [0.312455, 8.383627, 13.665652], [3.866964, 8.382507, 17.237161], [2.088709, 9.41642, 15.449747], [3.867379, 8.386726, 13.656468]]}}, "notes_on_the_results": {"warnings": ["One barrier is too near zero for this method to settle the type of alignment."]}, "run_times": ["r²SCAN+rVV10 relaxation of a free sheet in VASP, on 8×8 k-points (3 atoms): 242 s on 16 vCPUs (AMD EPYC).", "r²SCAN and HSE06 bands of a free sheet in VASP, on 12×12 k-points (3 atoms): 158 s on 16 vCPUs (Intel Xeon).", "r²SCAN bands of a free sheet with spin–orbit coupling in VASP, on 24×24 k-points (3 atoms): 163 s on 16 vCPUs (Intel Xeon).", "r²SCAN+rVV10 relaxation of a free sheet in VASP, on 5×5 k-points (12 atoms): 1,898 s on 16 vCPUs (Intel Xeon).", "r²SCAN and HSE06 bands of a free sheet in VASP, on 6×6 k-points (12 atoms): 557 s on 60 vCPUs (Intel Xeon).", "r²SCAN bands of a free sheet with spin–orbit coupling in VASP, on 6×6 k-points (12 atoms): 683 s on 60 vCPUs (Intel Xeon).", "r²SCAN+rVV10 search for the stack's spacing in VASP, on 2×2 k-points (87 atoms): 2,547 s on 60 vCPUs (Intel Xeon).", "r²SCAN+rVV10 relaxation of the stack in VASP, on 2×2 k-points (87 atoms): 1,741 s on 60 vCPUs (Intel Xeon).", "r²SCAN+rVV10 energy and dipole of the stack in VASP, on 2×2 k-points (87 atoms): 1,482 s on 60 vCPUs (AMD EPYC).", "r²SCAN+rVV10 energy and dipole of the stack's lower sheet in VASP, on 2×2 k-points (39 atoms): 653 s on 60 vCPUs (AMD EPYC).", "r²SCAN+rVV10 energy and dipole of the stack's upper sheet in VASP, on 2×2 k-points (48 atoms): 4,552 s on 60 vCPUs (AMD EPYC)."]}